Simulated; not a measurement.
{"formula": "CsCaI2Br", "space_group": "P4/mmm", "property": "effective masses", "method": {"name": "r²SCAN+rVV10 without spin–orbit coupling or phonons, as the bare bands' conductivity masses, averaged over each edge's carriers at 300 K", "program": "The DFT code and BoltzTraP2 26.3.1", "known_error": "In our tests against HSE06 with spin–orbit coupling, r²SCAN's mean masses were 8% off for the electrons of 12 semiconductors and 13% off for the holes of nine, which were mostly too light."}, "notes": ["A carrier's mass is the harmonic mean over directions.", "The distance to the next band is the least at one k-point, among the states within 0.1 eV of the edge.", "Spin–orbit coupling on its heavy atoms can change the masses markedly.", "The remaining notes are on the crystal's structure and ground state.", "The gap of a halide in r²SCAN+rVV10 is typically 25 to 35% too narrow, by our tests.", "With spin–orbit coupling a gap in r²SCAN+rVV10 is usually too narrow, so it needn't be nearer the real one than the gap without."], "structure": {"cell": {"a": 6.144, "c": 5.616}, "sites": [["Cs", "1a", 0, 0, 0], ["Ca", "1d", 0.5, 0.5, 0.5], ["I", "2e", 0, 0.5, 0.5], ["Br", "1c", 0.5, 0.5, 0]], "relaxed_in": "r²SCAN+rVV10", "starting_structure": "a calculated one, made by putting other elements into a structure from the Materials Project or the Crystallography Open Database and relaxing it with the learned potential PET-OMat"}, "values": {"electron_mass_mₑ": 0.59, "electron_masses_by_direction_mₑ": {"in the ab plane": 0.42, "along c": 2.7}, "electron_density_of_states_mass_mₑ": 0.75, "effective_density_of_conduction_states_at_300_K_per_cm3": 1.6e+19, "conduction_bottom_at": "Γ", "distance_to_the_next_conduction_band_eV": 0.18, "hole_mass_mₑ": 1.2, "hole_masses_by_direction_mₑ": {"in the ab plane": 0.82, "along c": 40}, "hole_density_of_states_mass_mₑ": 2.2, "effective_density_of_valence_states_at_300_K_per_cm3": 8.1e+19, "valence_top_at": "A", "distance_to_the_next_valence_band_eV": 0.08}, "ground_state": {"method": "r²SCAN+rVV10", "program": "dft", "energy_above_hull_meV_per_atom": 22, "magnetic_order": "none"}, "run_times": {"this_property": ["r²SCAN+rVV10 single point with band energies, 2 runs (5 atoms, 48 k-points): 11 s (bands at 35 k-points) and 12 s (bands at 36 k-points) on 4 vCPUs (Intel Xeon).", "r²SCAN+rVV10 single point with band energies, 4 runs (5 atoms, 48 k-points): from 3 s (bands at 180 k-points) to 13 s (bands at 320 k-points) on 16 vCPUs, summing to 29 s.", "BoltzTraP2, band interpolation and Boltzmann transport (5 atoms, 7 bands, 455 irreducible k-points): 10 s on 4 vCPUs (AMD EPYC).", "Together these used 9.9 vCPU-minutes."]}}